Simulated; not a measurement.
{"material": "amorphous Mg₀.₆Ca₀.₄O₁ on 4H-SiC", "family": "amorphous insulators on GaN and silicon carbide", "design": {"channel": "4H-SiC", "host": "Mg", "guest": "Ca", "share": 0.4, "nitrogen": 0}, "what": "one cell of amorphous Mg₀.₆Ca₀.₄O₁", "formula": "Ca24Mg36O60", "method": "Quenched from the melt with the learned potential PET-MAD, which also gave the vibrations, and relaxed with its cell in r²SCAN (our DFT code). The gap with vibrations is from one snapshot, so its difference from the gap at rest is noisy. A gap is at Γ. It passes over one filled level for every 20 anions, and up to as many empty ones that are spread over fewer than ten atoms. The optical permittivity is from r²SCAN in VASP.", "check_against_measurements": {"summary": "Barriers for holes were compared with 18 photoemission values from three groups, mostly of simple oxides on GaN. A change of insulator within one group's values was 0.63 eV off, against 1.03 eV for predicting no change, but among the metal oxides alone it was hardly better than predicting no change. Barriers for electrons failed the same check (1.6 eV off, no better than no change), and oxynitrides, the interface's own dipole and the other properties are unchecked.", "properties": {"barrier for holes": {"bar": "missed, with an error in a change of 0.63 eV, where 0.5 was allowed and predicting no change gives 1.03", "least_change_taken_as_resolved": "0.65 eV"}}, "failed": {"barrier for electrons": "an error in a change of 1.63 eV, against a bar of 0.50 and 1.60 for predicting no change"}}, "known_limit": "Against 12 measured cases on GaN and SiC, ten of this method's conduction edges were within about 0.8 eV, as often high as low. MgO's was about 3 eV too low, and that of an oxide of Al and Ti 1.5 eV too high. So a change in the barrier for electrons between insulators was no better than predicting none.", "caveats": ["By our own rule, a cell is partly crystallised if its cations' strongest Bragg peak is over half a perfect crystal's. Glassy ones have 0.15 to 0.4 of it, and some lie between.", "The hybrid's gaps of these glasses can miss those of real films by about 2 eV either way. Silica's is 9.9 eV against a measured 8.9 (Afanas'ev and Stesmans, 2000), and MgO's barriers on GaN are 2.3 eV for holes and 0.1 for electrons, against a measured 1.2 and 2.8 (Supardan and colleagues, 2019)."], "quench_ps": 13.8, "partly_crystallised": false, "density_g_cm3": 2.895, "optical_permittivity_zz": 3.088, "gap_ev": {"r2scan": 3.261, "hse06": 4.211, "dielectric_dependent_pbe0": 5.604, "dielectric_dependent_pbe0_with_vibrations": 5.135}, "cations": {"Ca": {"anions_around": 5.625, "median_bond_angstrom": 2.377}, "Mg": {"anions_around": 4.389, "median_bond_angstrom": 2.004}}, "largest_force_left_ev_angstrom": 0.055, "structure_from_learned_potential": {"lattice_angstrom": [[11.767, 0.0, 0.0], [0.0, 11.767, 0.0], [0.0, 0.0, 11.767]], "sites_fractional": [["O", 0.7356, 0.3795, 0.4498], ["O", 0.6144, 0.0938, 0.7007], ["Mg", 0.8386, 0.3844, 0.5903], ["O", 0.5125, 0.2826, 0.1256], ["O", 0.6416, 0.0863, 0.2082], ["Ca", 0.5133, 0.7662, 0.6194], ["Ca", 0.1386, 0.3646, 0.2287], ["O", 0.8763, 0.526, 0.6671], ["Mg", 0.6693, 0.5332, 0.4562], ["Mg", 0.8118, 0.1169, 0.236], ["O", 0.3151, 0.9678, 0.0849], ["O", 0.3767, 0.0271, 0.5644], ["Ca", 0.7381, 0.5023, 0.2354], ["O", 0.1602, 0.5129, 0.9011], ["Ca", 0.9869, 0.6805, 0.5861], ["Mg", 0.8833, 0.3296, 0.3741], ["Ca", 0.7832, 0.4101, 0.8418], ["O", 0.5787, 0.8906, 0.4761], ["Mg", 0.9958, 0.985, 0.0987], ["Ca", 0.6095, 0.2708, 0.3319], ["Ca", 0.2021, 0.0493, 0.232], ["Mg", 0.1298, 0.7943, 0.1326], ["Ca", 0.7299, 0.8829, 0.8376], ["Mg", 0.9761, 0.5941, 0.3509], ["Ca", 0.0513, 0.178, 0.6796], ["O", 0.1218, 0.6504, 0.4301], ["O", 0.3055, 0.3062, 0.9023], ["O", 0.8887, 0.9947, 0.8151], ["Ca", 0.1096, 0.3228, 0.9394], ["O", 0.9435, 0.2715, 0.5236], ["Mg", 0.6451, 0.7516, 0.156], ["O", 0.7126, 0.8647, 0.2542], ["O", 0.8468, 0.0471, 0.0924], ["Mg", 0.8996, 0.1026, 0.9418], ["O", 0.8326, 0.2493, 0.937], ["Ca", 0.0408, 0.5873, 0.0303], ["Mg", 0.2593, 0.107, 0.4655], ["O", 0.3998, 0.1012, 0.833], ["O", 0.2413, 0.7096, 0.0377], ["O", 0.2521, 0.7938, 0.2682], ["Ca", 0.3612, 0.8871, 0.4276], ["Ca", 0.8113, 0.1293, 0.55], ["Mg", 0.5718, 0.4146, 0.0139], ["Mg", 0.7716, 0.6014, 0.9839], ["O", 0.1871, 0.2267, 0.3623], ["Mg", 0.6073, 0.2459, 0.6096], ["O", 0.6265, 0.142, 0.4725], ["O", 0.7778, 0.6518, 0.1389], ["O", 0.4717, 0.324, 0.6742], ["O", 0.0624, 0.8197, 0.7004], ["Mg", 0.9145, 0.9047, 0.6759], ["O", 0.7301, 0.4388, 0.049], ["Mg", 0.5416, 0.0297, 0.5622], ["Ca", 0.2392, 0.7222, 0.7492], ["Mg", 0.1284, 0.9438, 0.6108], ["O", 0.2729, 0.2258, 0.1385], ["O", 0.9492, 0.8113, 0.4273], ["O", 0.6756, 0.8185, 0.0051], ["Mg", 0.3402, 0.2371, 0.2956], ["O", 0.4859, 0.7195, 0.1306], ["Mg", 0.6989, 0.1822, 0.8177], ["Ca", 0.1167, 0.3559, 0.496], ["O", 0.0639, 0.0899, 0.9856], ["Mg", 0.3033, 0.5749, 0.9592], ["O", 0.8079, 0.6104, 0.3889], ["O", 0.3673, 0.0705, 0.3201], ["O", 0.1359, 0.5814, 0.6706], ["O", 0.8022, 0.7861, 0.6614], ["O", 0.0248, 0.3983, 0.0869], ["O", 0.6501, 0.0574, 0.939], ["Mg", 0.2368, 0.6112, 0.5393], ["O", 0.5554, 0.5233, 0.3198], ["O", 0.4292, 0.4931, 0.038], ["O", 0.0457, 0.9344, 0.2457], ["Mg", 0.1107, 0.8147, 0.3695], ["Ca", 0.2567, 0.1003, 0.9558], ["Mg", 0.4066, 0.4686, 0.39], ["O", 0.2353, 0.219, 0.6006], ["Ca", 0.2451, 0.431, 0.7462], ["O", 0.1702, 0.0301, 0.7514], ["O", 0.0055, 0.8342, 0.0331], ["O", 0.3268, 0.7474, 0.575], ["O", 0.9071, 0.5504, 0.9036], ["Mg", 0.659, 0.9951, 0.3546], ["Ca", 0.4565, 0.0837, 0.1509], ["Ca", 0.8893, 0.7895, 0.2081], ["O", 0.6647, 0.5887, 0.8483], ["Mg", 0.3665, 0.3352, 0.0575], ["Ca", 0.5268, 0.5008, 0.7371], ["Ca", 0.6752, 0.2111, 0.0551], ["Ca", 0.0607, 0.919, 0.8692], ["O", 0.7505, 0.2846, 0.6891], ["O", 0.3042, 0.4625, 0.5278], ["O", 0.8288, 0.0466, 0.3796], ["Mg", 0.7016, 0.9639, 0.0872], ["Ca", 0.759, 0.7878, 0.4513], ["Mg", 0.8722, 0.3473, 0.0761], ["O", 0.0497, 0.6668, 0.2148], ["Mg", 0.3482, 0.8084, 0.1262], ["O", 0.3041, 0.5046, 0.2614], ["O", 0.9742, 0.0221, 0.5791], ["Mg", 0.9765, 0.9787, 0.4133], ["Mg", 0.017, 0.5117, 0.7778], ["O", 0.0101, 0.4327, 0.3525], ["Ca", 0.5259, 0.7177, 0.9229], ["Mg", 0.7509, 0.6329, 0.7024], ["O", 0.1674, 0.9596, 0.4488], ["O", 0.8104, 0.2842, 0.2254], ["Mg", 0.4489, 0.2574, 0.8274], ["Mg", 0.3666, 0.3108, 0.5512], ["O", 0.6183, 0.602, 0.598], ["O", 0.5955, 0.3123, 0.8851], ["Mg", 0.5311, 0.0107, 0.8243], ["Mg", 0.3098, 0.0948, 0.6966], ["Mg", 0.2028, 0.6312, 0.2813], ["O", 0.4385, 0.308, 0.4035], ["O", 0.5427, 0.851, 0.7862], ["Mg", 0.4468, 0.5677, 0.1874], ["O", 0.3847, 0.6071, 0.812], ["O", 0.063, 0.3489, 0.7568]]}, "structure_after_r2scan": {"lattice_angstrom": [[11.724, -0.078, 0.198], [-0.078, 11.589, -0.061], [0.198, -0.061, 11.811]], "sites_fractional": [["O", 0.7267, 0.3675, 0.4703], ["O", 0.6167, 0.0868, 0.713], ["Mg", 0.8402, 0.3831, 0.5962], ["O", 0.4841, 0.259, 0.1607], ["O", 0.6458, 0.0839, 0.2138], ["Ca", 0.4948, 0.7753, 0.6321], ["Ca", 0.1376, 0.3568, 0.217], ["O", 0.8728, 0.5274, 0.6693], ["Mg", 0.6724, 0.5262, 0.4533], ["Mg", 0.8127, 0.1155, 0.2284], ["O", 0.3098, 0.9467, 0.0908], ["O", 0.3754, 0.0411, 0.5663], ["Ca", 0.742, 0.5011, 0.2251], ["O", 0.156, 0.5532, 0.8781], ["Ca", 0.9856, 0.6705, 0.5751], ["Mg", 0.875, 0.321, 0.3774], ["Ca", 0.8098, 0.4108, 0.8455], ["O", 0.576, 0.89, 0.4865], ["Mg", 0.0053, 0.9756, 0.0905], ["Ca", 0.603, 0.2576, 0.3369], ["Ca", 0.2037, 0.0451, 0.2457], ["Mg", 0.1437, 0.7984, 0.1344], ["Ca", 0.7137, 0.8968, 0.8265], ["Mg", 0.9808, 0.5824, 0.3416], ["Ca", 0.0424, 0.1803, 0.6816], ["O", 0.1251, 0.6353, 0.4212], ["O", 0.308, 0.3499, 0.8987], ["O", 0.8818, 0.9972, 0.812], ["Ca", 0.1135, 0.3038, 0.9478], ["O", 0.9464, 0.2733, 0.5257], ["Mg", 0.6558, 0.7469, 0.1578], ["O", 0.7095, 0.8616, 0.2605], ["O", 0.8538, 0.0301, 0.0919], ["Mg", 0.8958, 0.0996, 0.9441], ["O", 0.8219, 0.2428, 0.9454], ["Ca", 0.0366, 0.6027, 0.0266], ["Mg", 0.2713, 0.1206, 0.4613], ["O", 0.3847, 0.1155, 0.8376], ["O", 0.254, 0.6704, 0.0801], ["O", 0.2629, 0.7916, 0.2821], ["Ca", 0.362, 0.8915, 0.4292], ["Ca", 0.8144, 0.1245, 0.5539], ["Mg", 0.5913, 0.4585, 0.9593], ["Mg", 0.7752, 0.6423, 0.9755], ["O", 0.1932, 0.2276, 0.3539], ["Mg", 0.6221, 0.2543, 0.6089], ["O", 0.632, 0.1369, 0.4798], ["O", 0.7939, 0.6552, 0.138], ["O", 0.4827, 0.3235, 0.6731], ["O", 0.0561, 0.8121, 0.6926], ["Mg", 0.9122, 0.8997, 0.6715], ["O", 0.7284, 0.4369, 0.0444], ["Mg", 0.5406, 0.0328, 0.5729], ["Ca", 0.2194, 0.7044, 0.7566], ["Mg", 0.1342, 0.9374, 0.6045], ["O", 0.2568, 0.2253, 0.1154], ["O", 0.948, 0.8111, 0.4316], ["O", 0.6912, 0.8044, 0.996], ["Mg", 0.3518, 0.2427, 0.2756], ["O", 0.4988, 0.7155, 0.134], ["Mg", 0.6945, 0.1852, 0.8284], ["Ca", 0.1146, 0.3587, 0.4816], ["O", 0.0612, 0.0931, 0.9782], ["Mg", 0.3054, 0.555, 0.9533], ["O", 0.8137, 0.6023, 0.3873], ["O", 0.3729, 0.0692, 0.3172], ["O", 0.1297, 0.5642, 0.6493], ["O", 0.7893, 0.7893, 0.6657], ["O", 0.0222, 0.4022, 0.0772], ["O", 0.6285, 0.0537, 0.9593], ["Mg", 0.2423, 0.6162, 0.531], ["O", 0.5642, 0.5172, 0.3164], ["O", 0.4456, 0.492, 0.0318], ["O", 0.0506, 0.9272, 0.2389], ["Mg", 0.1126, 0.8041, 0.368], ["Ca", 0.253, 0.081, 0.971], ["Mg", 0.416, 0.4671, 0.3886], ["O", 0.2324, 0.2419, 0.6065], ["Ca", 0.2268, 0.4245, 0.7387], ["O", 0.1633, 0.033, 0.7414], ["O", 0.0412, 0.8288, 0.0161], ["O", 0.3112, 0.7628, 0.5791], ["O", 0.9044, 0.5768, 0.8962], ["Mg", 0.6632, 0.9939, 0.3615], ["Ca", 0.4665, 0.0603, 0.1524], ["Ca", 0.8903, 0.7916, 0.2344], ["O", 0.6539, 0.5786, 0.8496], ["Mg", 0.3814, 0.3321, 0.0522], ["Ca", 0.4994, 0.5157, 0.6984], ["Ca", 0.652, 0.2332, 0.064], ["Ca", 0.0528, 0.9215, 0.8549], ["O", 0.7588, 0.2807, 0.7], ["O", 0.3488, 0.4876, 0.5457], ["O", 0.8394, 0.0568, 0.3752], ["Mg", 0.7033, 0.9612, 0.0843], ["Ca", 0.7451, 0.775, 0.4701], ["Mg", 0.8687, 0.3449, 0.0762], ["O", 0.0513, 0.6732, 0.217], ["Mg", 0.3574, 0.7929, 0.1419], ["O", 0.3112, 0.4902, 0.2636], ["O", 0.9741, 0.0216, 0.5792], ["Mg", 0.9822, 0.9809, 0.4146], ["Mg", 0.0159, 0.5232, 0.7785], ["O", 0.0053, 0.4195, 0.3418], ["Ca", 0.5174, 0.7168, 0.9255], ["Mg", 0.7441, 0.6307, 0.7059], ["O", 0.1679, 0.9662, 0.442], ["O", 0.8035, 0.2871, 0.2265], ["Mg", 0.4426, 0.2716, 0.8253], ["Mg", 0.3751, 0.3195, 0.5567], ["O", 0.6221, 0.6179, 0.5868], ["O", 0.5824, 0.3024, 0.8996], ["Mg", 0.5157, 0.0205, 0.8368], ["Mg", 0.3024, 0.1071, 0.6981], ["Mg", 0.2122, 0.6254, 0.2585], ["O", 0.4312, 0.3026, 0.4067], ["O", 0.5251, 0.8581, 0.7986], ["Mg", 0.4548, 0.5578, 0.1821], ["O", 0.3864, 0.6212, 0.8112], ["O", 0.0432, 0.3494, 0.7801]]}, "run_times": ["r²SCAN and HSE06 on the channel's crystal in our DFT code (8 atoms): 8 s on 16 vCPUs (Intel Xeon).", "melt, quench and vibrations of the glass with PET-MAD, 6 runs (120 atoms): 1,305 to 1,945 s each on 4 vCPUs (AMD EPYC, Intel Xeon).", "r²SCAN relaxation of the glass in our DFT code, 6 runs (120 atoms): 197 to 710 s each on 16 vCPUs (Intel Xeon).", "levels of the glass in our DFT code, once with HSE06 and twice with dielectric-dependent PBE0, 6 runs (120 atoms): 541 to 1,906 s each on 16 vCPUs (Intel Xeon).", "melt and quench of the insulator on the channel with PET-MAD, 10 runs (294 atoms): 985 to 1,802 s each on 16 vCPUs (AMD EPYC, Intel Xeon).", "r²SCAN relaxation of the stack in our DFT code, 10 runs (390 atoms): 245 to 599 s each on 16 vCPUs (Intel Xeon)."]}